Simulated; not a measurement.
{"formula": "La2NiBeI", "space_group": "P-6m2", "property": "relaxed structure and formation energy", "method": {"name": "r²SCAN+rVV10", "program": "dft"}, "notes": ["A learned potential took the relaxation's first steps, and DFT finished it. No distortion of lower symmetry was looked for, except any that an order of spins or orbitals brings, so the crystal may be unstable against one.", "The values with spin–orbit coupling rest on a further run, with no atom moved and the spins started along c. All the others leave it out.", "The hull is built from a list of measured and predicted phases of these elements, in the same method. Most of those were relaxed by a learned potential and then loosely by DFT, which in a few left the potential's cell as it was.", "In our tests the cohesive energies of 22 transition metals missed by 0.4 eV per atom on average, and a compound carries its elements' errors in proportion.", "The states at the Fermi level are averaged over about 0.1 eV.", "Our list of phases has no other structure of this formula, so none was compared."], "caution": "Some of these results are doubtful; see the notes after them.", "structure": {"cell": {"a": 4.087, "c": 8.792}, "sites": [["La", "2g", 0, 0, 0.2068], ["Ni", "1c", "1/3", "2/3", 0], ["Be", "1e", "2/3", "1/3", 0], ["I", "1d", "1/3", "2/3", 0.5]], "relaxed_in": "r²SCAN+rVV10", "before_relaxation": {"source": "a calculated one, made by putting other elements into a structure from the Materials Project or the Crystallography Open Database and relaxing it with the learned potential PET-OMat", "space_group": "P-6m2", "cell": {"a": 4.151, "c": 8.735}, "sites": [["La", "2g", 0, 0, 0.2041], ["Ni", "1c", "1/3", "2/3", 0], ["Be", "1e", "2/3", "1/3", 0], ["I", "1d", "1/3", "2/3", 0.5]]}}, "values": {"formation_energy_eV_per_atom": -0.717, "energy_above_hull_meV_per_atom": 0, "cohesive_energy_eV_per_atom": 4.46, "band_gap_eV": 0.0, "states_at_fermi_level_per_eV_per_atom": 0.52, "unenhanced_sommerfeld_coefficient_mJ_per_K2_per_mol_of_atoms": 1.23, "density_g_per_cm3": 6.17, "volume_Å3_per_atom": 25.44, "magnetic_order": "ferromagnetic", "kind_of_order_is_decided_in_this_method": false, "net_moment_μB_per_formula_unit": 0.1, "formation_energy_with_spin_orbit_eV_per_atom": -0.713, "band_gap_with_spin_orbit_eV": 0.0, "states_at_fermi_level_with_spin_orbit_per_eV_per_atom": 0.52, "dimensions_of_bonding": 3, "is_polar": false, "nearest_neighbours_Å": {"Ni–Be": 2.36, "La–Ni": 2.98, "La–I": 3.49}, "neighbours": {"La": "3 Ni at 2.98 Å, 3 Be at 2.98 Å, 3 I at 3.49 Å and 1 La at 3.64 Å", "Ni": "3 Be at 2.36 Å and 6 La at 2.98 Å", "Be": "3 Ni at 2.36 Å and 6 La at 2.98 Å", "I": "6 La at 3.49 Å [distorted ILa₆ trigonal prism]"}, "lowest_mixture_of_other_formulas": [{"formula": "NiBe", "space_group": "Pm-3m", "share_of_atoms": 0.4, "formation_energy_eV_per_atom": -0.457, "structure_is_from": "the Materials Project"}, {"formula": "LaI", "space_group": "P6_3/mmc", "share_of_atoms": 0.4, "formation_energy_eV_per_atom": -1.293, "structure_is_from": "the Materials Project"}, {"formula": "La", "share_of_atoms": 0.2}], "energy_above_that_mixture_meV_per_atom": -17}, "notes_on_the_results": {"notes": ["Through its 3 I, La shares a face with 1 La, and corners with 12 La (La–I–La 72 to 141°). That count leaves out Ni and Be.", "The formation energy is relative to double hcp La, ferromagnetic fcc Ni, hcp Be and solid I₂.", "The relaxed crystal is itself among the listed phases, one from our own calculations.", "The magnetic order is undecided, since a rougher run with opposed spins, which are slight within the atomic spheres, ended near or below parallel spins and wasn't followed up. DFT often gives a metal weak moments that the real one lacks, so this one's may not be real."], "on_the_method": {"known_error": "On compounds with a large volume per atom in our tests, it missed measured formation enthalpies by 0.06 eV per atom and volumes by 1.7% on average. Its competing phases and elements may have used any of our builds. Put on one zero, their energies agreed within 0.13 meV per atom in nine of ten, but about one magnetic run in fifty ended in another state."}}, "run_times": {"relaxation_and_ground_state": ["r²SCAN+rVV10 single point, 8 runs (5 atoms): from 6 s (500 k-points, light settings) to 43 s (500 k-points, spin-polarised, light settings) on 4 vCPUs (AMD EPYC), summing to 2.3 min.", "r²SCAN+rVV10 single point, 4 runs (10 atoms, 300 k-points, spin-polarised, light settings): 7 to 39 s each on 16 vCPUs (AMD EPYC), summing to 75 s.", "r²SCAN+rVV10 relaxation, 3 runs (5 atoms): from 6 s (864 k-points, 4 steps) to 14 s (864 k-points, spin-polarised, 3 steps) on 16 vCPUs (AMD EPYC), summing to 28 s.", "r²SCAN+rVV10 single point with band energies (5 atoms, 864 k-points, bands at 158 k-points, spin-polarised): 11 s on 16 vCPUs (AMD EPYC).", "r²SCAN+rVV10 single point with density of states (5 atoms, 196 k-points, 1,568-point k-mesh for the density of states, spin-polarised): 12 s on 4 vCPUs (AMD EPYC).", "r²SCAN+rVV10+SOC single point with density of states (5 atoms, 196 k-points, 1,568-point k-mesh for the density of states): 15 s on 16 vCPUs (AMD EPYC).", "Together these used 45 vCPU-minutes."]}}